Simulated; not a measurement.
{"formula": "RbBeAmF6", "space_group": "P2_1/m", "property": "band gap", "method": {"name": "HSE06, without phonons or spin–orbit coupling", "program": "our DFT code", "known_error": "We have no test on such magnets, and in our tests on four magnetic dioxides of actinides HSE06 missed the measured gap by 0.3 eV on average."}, "notes": ["With americium this gap may depend on the code: in our one test, of its diiodide, VASP's was 0.4 eV narrower than our DFT code's.", "Spin–orbit coupling, which is left out, splits a partly filled f shell, and may change this gap markedly.", "Coordinates of k are in the reciprocal axes of the conventional cell.", "The remaining notes are on the crystal's structure and ground state.", "Nearly all the compounds of Am from which the hull is built are copies of like elements' compounds, so a missing competing phase is likelier than usual.", "A partly filled 5f shell has several states in r²SCAN, and a calculation can end in one that is up to 0.1 eV per atom above the lowest, with another gap and another ranking of the magnetic orders. In our tests against measurement, r²SCAN bound trivalent americium too weakly, by about 0.8 eV for each Am atom, and tetravalent by 0.4. So it can make americium divalent where it really isn't.", "The ground state's moments on americium are the spins alone, without the orbital moments that spin–orbit coupling brings. In trivalent americium, the usual kind, the orbital moment cancels the spin, so americium may really have no moment.", "r²SCAN puts the filled 5f levels of americium too high and the empty ones too low, so the real gap may be much wider than r²SCAN's, as it was by 1.5 to 2 eV in our tests of three dioxides.", "r²SCAN can choose the wrong magnetic order, or give one to a crystal that really has none."], "values": {"band_gap_eV": 3.82, "gap_type": "direct", "valence_top_at": "zone-boundary point k = (0.5, 0.5, 0)", "conduction_bottom_at": "zone-boundary point k = (0.5, 0.5, 0)", "least_direct_gap_eV": 3.82, "band_gap_with_spin_orbit_eV": null}, "structure": {"cell": {"a": 6.509, "b": 6.037, "c": 7.337, "beta": 112.93}, "sites": [["Rb", "2e", 0.0799, 0.25, 0.2186], ["Be", "2e", 0.7683, 0.25, 0.5339], ["Am", "2e", 0.3891, 0.25, 0.8174], ["F", "2e", 0.5596, 0.25, 0.5837], ["F", "2e", 0.9818, 0.25, 0.7279], ["F", "4f", 0.2306, 0.543, 0.591], ["F", "4f", 0.3147, 0.5029, 0.0306]], "relaxed_in": "r²SCAN", "starting_structure": "a guess, made by putting other elements into another crystal's structure, with its cell estimated from like compounds, by learned potentials and a fit to DFT's volumes"}, "ground_state": {"method": "r²SCAN", "program": "our DFT code", "energy_above_hull_meV_per_atom": 0, "band_gap_eV": 0.91, "band_gap_with_spin_orbit_eV": 0.57, "magnetic_order": "antiferromagnetic"}, "notes_on_the_results": {"notes": ["HSE06 with spin–orbit coupling isn't set up here for magnets. The change that the coupling makes in r²SCAN would leave a gap of 3.49 eV, but what it does to this partly filled shell there needn't hold in HSE06."]}, "run_times": {"this_property": ["Our DFT code, HSE06 single point with band energies, 2 runs (18 atoms, 30 k-points, bands at 7 k-points, spin-polarised): 6.1 to 7.0 min each on 16 vCPUs (Intel Xeon).", "Our DFT code, PBEsol+U single point, 2 runs (18 atoms, 12 k-points, spin-polarised): 22 to 28 s each on 4 vCPUs (Intel Xeon).", "Our DFT code, PBEsol+U search for the lowest filling of the orbitals (18 atoms, 12 k-points, spin-polarised, light settings): 2.0 min on 4 vCPUs (Intel Xeon).", "Together these used 3.7 vCPU-hours."]}}